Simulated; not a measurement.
{"formula": "BaAu4Bi2", "space_group": "I4/mmm", "property": "optical response and colour of a metal", "method": {"name": "r²SCAN+rVV10", "program": "dft", "known_error": "In our tests on 21 metals, its reflectance near 633 nm missed the measured one by 4 percentage points in the median, but by 19 to 28 in copper, TiN and AuAl₂, and in an earlier test by 38 in VN."}, "notes": ["The spectrum is that of independent particles, without local fields or spin–orbit coupling. The free electrons' damping isn't calculated, but taken as 0.1 eV. The transitions between bands are smeared by 0.1 eV, and their lifetimes, which would smooth peaks and dips, are left out.", "A reflectance is a flat surface's at normal incidence, and the colour is that of its mirror reflection in daylight. They and ε are means over polarisations. The film is free-standing and has that mean ε, and the sunlight is AM1.5G. The sphere is far smaller than the wavelength, and a value for a range is a mean over photon energy.", "r²SCAN+rVV10 puts the filled d bands of Au too high, so any transitions from them begin too low, in a true metal by some tenths of an eV.", "The lowest plasmon is taken as the first energy at which ε₁ rises through zero with an ε₂ under 2, or under 5 if that zero is sharp. The strongest peak of energy loss can lie far higher. Over 8 eV ε₁ often grazes zero, so the plasmon can be many eV wide, and another zero could have counted. Its energy hasn't been tested against measurement."], "structure": {"cell": {"a": 7.445, "c": 6.289}, "sites": [["Ba", "2a", 0, 0, 0], ["Au", "8h", 0.313, 0.313, 0], ["Bi", "4d", 0, 0.5, 0.25]], "relaxed_in": "r²SCAN+rVV10", "starting_structure": "a calculated one from the Alexandria database"}, "values": {"unscreened_plasma_energy_of_free_electrons_eV": 5.61, "polarisation_of_plasmon_and_onset": "none, as they are those of the mean ε", "lowest_plasmon_eV": 10.95, "interband_onset_eV": null, "reflectance_percent": {"450 nm": 54, "550 nm": 52, "633 nm": 58, "650 nm": 59}, "permittivity_at_633_nm": {"ε1": -5.6, "ε2": 15}, "interband_ε2": {"0.5 eV": 78, "0.75 eV": 46, "1 eV": 25, "1.25 eV": 18, "1.5 eV": 18, "2 eV": 14, "3 eV": 12, "5 eV": 5.7}, "plasmonic_quality_−ε1/ε2_at_633_nm": 0.38, "colour_CIELAB": {"L*": 78, "a*": 2, "b*": -1, "C*": 2}, "sunlight_absorbed_by_an_opaque_piece_percent": 35, "daylight_through_a_10_nm_film_percent": 28, "width_of_hyperbolic_range_eV": 0.0, "absorption_of_a_small_sphere_in_water_um2_per_um3": {"400 to 700 nm": 18, "700 to 1350 nm": 5.6}, "mean_interband_ε2_from_800_to_2500_nm": 33}, "ground_state": {"method": "r²SCAN+rVV10", "program": "dft", "energy_above_hull_meV_per_atom": 137, "magnetic_order": "none"}, "notes_on_the_results": {"notes": ["With the transitions between bands, the lowest plasmon lies at 10.95 eV, where the mean ε₁ rises through zero and ε₂, with the free electrons' part, is 1.3.", "The mean ε₂ of the transitions between bands is already over 1 at 0.3 eV, the lowest energy that is looked at, so no onset is given. A clear window, in which it stays under 1 just above the plasmon, is looked for only where the plasmon lies under 5 eV.", "At 633 nm, depending on the polarisation, it reflects 59% across c and 55% along c, a contrast of 4 points.", "The absorption of a small sphere of it in water has no strong, clear peak between 0.5 and 5 eV, but rises to 92 μm² per μm³ by 5 eV. The sphere's plasmon needs ε₁ near −3.5 and a small ε₂.", "From 2.12 eV to 2.27 eV, ε₁ is negative for one polarisation and positive for another. But to count as hyperbolic it has to be larger in size than ε₂ in both, and no such range is 0.05 eV wide. Within that stretch it comes nearest at 2.20 eV, where ε is −3.0 + 13i across c and 0.94 + 18i along c."]}, "run_times": {"this_property": ["r²SCAN+rVV10 single point with independent-particle optics (7 atoms, 7×7×7 k-mesh, 114 bands, k·p interpolation between the k-points): 2.3 min on 4 vCPUs (Intel Xeon)."]}}